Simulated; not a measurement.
{"formula": "Ba3Nb2O8", "space_group": "R-3m", "property": "band gap under pressure", "method": {"name": "r²SCAN, from cells of slightly less and more volume with the shape and atoms relaxed, at 0 K", "program": "dft", "known_error": "In our tests of r²SCAN on nine mostly stiff crystals without moments, the gap's dE/d ln V was on average 1.0 eV from the measured one and its dE/dP 7 meV per GPa, though a soft crystal's error per GPa can be many times that."}, "notes": ["The remaining notes are on the crystal's structure and ground state.", "In a wide-gap oxide of Ti, V, Nb, Ta, Mo or W, the gap in r²SCAN is typically 0 to 15% below the measured edge of absorption, by our tests."], "structure": {"cell": {"a": 6.062, "c": 21.362}, "sites": [["Ba", "3a", 0, 0, 0], ["Ba", "6c", 0, 0, 0.1993], ["Nb", "6c", 0, 0, 0.4056], ["O", "6c", 0, 0, 0.3196], ["O", "18h", 0.1663, 0.8337, 0.5655]], "relaxed_in": "r²SCAN", "starting_structure": "a measured one from the Crystallography Open Database"}, "values": {"gap_slope_with_pressure_meV_per_GPa": 36.2, "gap_slope_with_log_volume_eV": -2.53, "least_direct_gap_slope_with_log_volume_eV": -3.62, "hydrostatic_bulk_modulus_GPa": 69.9}, "ground_state": {"method": "r²SCAN", "program": "dft", "energy_above_hull_meV_per_atom": 24, "band_gap_eV": 5.27, "magnetic_order": "none"}, "notes_on_the_results": {"notes": ["With 2% less and more volume (steps of 0.02 in ln V), and the shape and atoms relaxed, the pressure changes by +1.46 and −1.33 GPa, which is a bulk modulus of 69.9 GPa. Each 1% of volume changes a by 0.46% and c by 0.08%.", "The r²SCAN gap changes by +49 meV when squeezed and by −52 meV when stretched, so dE/d ln V is −2.53 eV and dE/dP is 36.2 meV per GPa.", "The least direct gap changes by +72 meV when squeezed and by −73 meV when stretched, so its dE/d ln V is −3.62 eV and its dE/dP is 51.8 meV per GPa."]}, "run_times": {"this_property": ["r²SCAN relaxation in a fixed cell, 5 runs (13 atoms, 196 k-points): from 11 s (1 step) to 44 s (8 steps) on 16 vCPUs (Intel Xeon), summing to 2.1 min.", "r²SCAN single point with band energies, 3 runs (13 atoms, 50 k-points, bands at 27 k-points): 10 to 11 s each on 4 vCPUs (Intel Xeon), summing to 31 s.", "Together these used 36 vCPU-minutes."]}}